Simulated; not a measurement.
{"formula": "La2Pd2SbP", "space_group": "P-6m2", "property": "Mössbauer parameters", "of": {"nucleus": "121Sb"}, "method": {"name": "r²SCAN", "program": "dft", "known_error": "In our tests its isomer shifts missed 16 measured ones by 0.5 mm/s on average, and its quadrupole couplings missed 83 measured ones of various elements, three of them Sb's, by 10% in the median."}, "notes": ["The parameters are for atoms at rest. Velocities are for the γ ray of 37.13 keV. The coupling is eQVzz, for the ground level's tabulated quadrupole moment Q of −543 mb (Stone, IAEA, INDC(NDS)-0833, 2021).", "The isomer shift is against InSb, from the density at the nucleus by a straight line that is fitted to the measured shifts of 16 sites. In our tests that line put InSb itself at +0.47 mm/s, and not at zero. How well it ranks similar crystals hasn't been tested.", "Spin–orbit coupling is left out, which can move the gradients at and beside Sb. In our tests it moved some heavy elements' by next to nothing, and Bi's in Bi₂Se₃ by over half."], "values": {"sites": {"Sb": {"isomer_shift_mm_per_s": 2.17, "quadrupole_coupling_mm_per_s": 2.07, "Vzz_1e21_V_per_m2": -4.71, "asymmetry": 0, "Vzz_axis": "along c"}}}, "structure": {"cell": {"a": 4.467, "c": 8.14}, "sites": [["La", "2g", 0, 0, 0.236], ["Pd", "1c", "1/3", "2/3", 0], ["Pd", "1f", "2/3", "1/3", 0.5], ["Sb", "1d", "1/3", "2/3", 0.5], ["P", "1e", "2/3", "1/3", 0]], "relaxed_in": "r²SCAN", "starting_structure": "a calculated one from the Open Quantum Materials Database"}, "ground_state": {"method": "r²SCAN", "program": "dft", "energy_above_hull_meV_per_atom": 48, "magnetic_order": "none"}, "notes_on_the_results": {"notes": ["By Löwdin's projections, Sb's valence shell holds 1.47 s and 3.84 p electrons, of which the p orbital along the axis of Vzz holds 1.35 electrons, and the two across it 1.25 each on average. These counts move charge from anions to cations, so they compare only between sites with like neighbours, and to about 0.03 electron. In our tests an imbalance of under 0.2 electron followed the gradient poorly. In a few test crystals an s electron was worth about −19 mm/s of shift, and a p electron +1."]}, "run_times": {"this_property": ["r²SCAN single point with electric field gradients, 2 runs (6 atoms): 33 s (1,568 k-points) and 54 s (3,240 k-points) on 4 vCPUs (AMD EPYC).", "r²SCAN single point (6 atoms, 726 k-points): 26 s on 4 vCPUs (AMD EPYC).", "Together these used 7.5 vCPU-minutes."]}}